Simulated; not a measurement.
{"formula": "Ti5WPd4", "space_group": "P4/mmm", "property": "magnetic ordering temperature, exchange couplings and magnons", "method": {"name": "r²SCAN linear response, with a classical Monte Carlo", "program": "The DFT code and UppASD 6.0.2"}, "notes": ["The spins are turned slightly, with all the electrons free to relax, and the energy is mapped on E = −Σ J e·e over pairs of unit vectors, so a positive J favours parallel spins.", "The Curie–Weiss temperature is much rougher than an ordering temperature, and can have the wrong sign where couplings compete.", "A coupling's neighbours are the number of such pairs that an atom of its first site has, on average.", "An element's sites are numbered as they come in the structure.", "The values leave out spin–orbit coupling.", "The remaining notes are on the crystal's structure and ground state.", "r²SCAN can give a metal moments that are too large, or that the real one lacks, and can choose the wrong order."], "caution": "Some of these results are doubtful; see the notes after them.", "structure": {"cell": {"a": 3.046, "c": 17.045}, "sites": [["Ti", "1a", 0, 0, 0], ["Ti", "2g", 0, 0, 0.2031], ["Ti", "2g", 0, 0, 0.4064], ["W", "1d", 0.5, 0.5, 0.5], ["Pd", "2h", 0.5, 0.5, 0.0978], ["Pd", "2h", 0.5, 0.5, 0.3083]], "relaxed_in": "r²SCAN", "starting_structure": "a calculated one from the Alexandria database"}, "values": {"curie_temperature_K": 177, "mean_field_temperature_K": 301, "curie_weiss_temperature_K": 259, "model_keeps_the_order": true, "magnon_bandwidth_meV": 354, "spin_wave_stiffness_meV_Å2": 588, "exchange_stiffness_pJ_per_m": 2.1, "mean_spins_with_what_they_induce_μB": {"Ti1": 0.75, "Ti2": 1.09}, "chief_couplings": [{"pair": "Ti1–Ti1", "distance_Å": 3.05, "neighbours": 4, "spins": "parallel", "J_meV": 11.3}, {"pair": "Ti2–Ti2", "distance_Å": 3.05, "neighbours": 4, "spins": "parallel", "J_meV": 21.6}, {"pair": "Ti2–Ti2", "distance_Å": 4.31, "neighbours": 4, "spins": "parallel", "J_meV": -2.1}, {"pair": "Ti2–Ti2", "distance_Å": 6.09, "neighbours": 4, "spins": "parallel", "J_meV": -2.8}, {"pair": "Ti2–Ti2", "distance_Å": 6.92, "neighbours": 1, "spins": "parallel", "J_meV": 5.1}, {"pair": "Ti2–Ti2", "distance_Å": 10.57, "neighbours": 4, "spins": "parallel", "J_meV": 0.43}, {"pair": "Ti1–Ti2", "distance_Å": 3.46, "neighbours": 2, "spins": "opposed", "J_meV": -6.0}, {"pair": "Ti1–Ti2", "distance_Å": 4.61, "neighbours": 8, "spins": "opposed", "J_meV": 1.4}]}, "ground_state": {"method": "r²SCAN", "program": "dft", "energy_above_hull_meV_per_atom": 57, "magnetic_order": "ferrimagnetic", "kind_of_order_is_decided_in_this_method": false}, "notes_on_the_results": {"notes": ["In this calculation it is a metal.", "All of one atom's couplings add up to: Ti1 +54.2, Ti2 +80.8 meV. In such a sum each counts as positive where it favours this order. The model fades them out between 12 and 24 Å, and each sum is of the faded ones, though the chief couplings are given whole. In the model, parallel spins lie 5.0 meV per spin above this order, with the structure held.", "In the model this order is stable against every small turn, so no spiral, canting or other order lies lower.", "Moments this small change their size as they turn, which the model leaves out, so the temperatures may be wrong by a factor of two or more. Couplings that oppose this order cancel 32% of those that favour it. The Monte Carlo's figure is sensitive to errors in that share. In a ferrimagnet the Curie–Weiss temperature describes only the susceptibility far above the transition, and says little about the transition itself.", "The magnons are from linear spin-wave theory without anisotropy. Their stiffness is the geometric mean of three principal values that run from 240 to 930 meV Å². The higher magnons would be broadened by the electrons' spin flips. The model holds these small moments at a fixed size, so its magnons may be far off.", "The response is on a k-mesh of 768 points, with a smearing of 0.1 eV.", "A metal's distant couplings converge slowly. In our test on 142 metals of up to 16 atoms, by the force theorem, a k-mesh 1.5 times as fine, with the couplings faded out by 36 Å, changed the mean-field temperature by a median 1%. It changed those stiffnesses and magnon speeds that we would give as values by a median 3%, and one in ten by over 14%, and it reversed the order's stability against small turns in 9 of the metals.", "The remaining notes are on the crystal's structure and ground state.", "The magnetic order is undecided, since the lowest states are too close to rank with confidence."]}, "run_times": {"this_property": ["r²SCAN single point (10 atoms, 98 k-points, spin-polarised, light settings): 9 s on 4 vCPUs (Intel Xeon).", "r²SCAN single point with exchange couplings (10 atoms, 768 k-points, spin-polarised): 6.5 min on 16 vCPUs (Intel Xeon).", "UppASD, classical Heisenberg Monte Carlo temperature scan with the model's ground state and spin waves (3 spins and 1,660 couplings per cell, supercells of some thousands of spins): 14 min on 2 vCPUs (AMD EPYC).", "Together these used 2.2 vCPU-hours."]}}